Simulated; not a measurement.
{"formula": "Mg6Pt2Sn", "space_group": "Immm", "property": "orbital make-up of the electronic states", "method": {"name": "r²SCAN, with Löwdin's projections of the states", "program": "our DFT code", "known_error": "In our tests on 61 crystals, our DFT code and VASP agreed within 0.05 eV on a centre and 1 point on a share nine times in ten, but another choice of orbitals often changes a share by 10 to 60% of itself, and typically moves a centre by 0.1 eV, or by 0.3 for an early metal's d and 0.7 for a metal's p."}, "notes": ["Our DFT code projects the states on free atoms' orbitals, made orthogonal by Löwdin's method, and our own script averages over energy, so counts and shares are approximate.", "A shell's centre is the mean energy of the middle 80% of its filled states, over all its element's atoms, and its marks are the means around their 10% and 90% points. Its count includes its share of the bonds, so a formally empty shell has one too.", "Energies are from the Fermi level, and states are counted down to −12 eV, or −17 for Sn 5s and Sn 5p. A shell may have gaps between its marks, so its centre is a mean and needn't be a level. Weight in a distant band can pull a mark far out, and the centre too.", "Densities of states are of both spins, and are converged to about 5%, except beside narrow peaks and in dips. Those at the Fermi level are averaged over about 0.1 eV, so beside a steep edge they take in its tail.", "These states are calculated without spin–orbit coupling, which would split Pt 5d and Sn 5p."], "caution": "Some of these results are doubtful; see the notes after them.", "values": {"filled_shells": {"Pt 5d": {"electrons_per_atom": 9.5, "centre_eV": -3.52, "lower_mark_eV": -4.6, "upper_mark_eV": -2.2}, "Sn 5s": {"electrons_per_atom": 1.7, "centre_eV": -7.83, "lower_mark_eV": -9.1, "upper_mark_eV": -2.9}, "Sn 5p": {"electrons_per_atom": 4.0, "centre_eV": -3.0, "lower_mark_eV": -5.4, "upper_mark_eV": -0.7}}, "states_at_the_fermi_level_per_eV_per_atom": 0.38, "mean_states_per_eV_per_atom_in_ranges_from_the_fermi_level": {"−1.5 to 0 eV": 0.39, "−0.3 to 0 eV": 0.35, "0 to 0.3 eV": 0.36, "0 to 1.5 eV": 0.35}, "shares_at_the_fermi_level_percent": {"Sn 5p": 16, "Pt 5d": 9, "Sn 5s": 2, "the rest": 73}, "states_at_the_fermi_level_per_eV_per_atom_of_its_element": {"Pt 5d": 0.16, "Sn 5s": 0.058, "Sn 5p": 0.54}}, "structure": {"cell": {"a": 8.63, "b": 8.504, "c": 10.08}, "sites": [["Mg", "8l", 0, 0.2899, 0.2484], ["Mg", "8m", 0.1849, 0, 0.1557], ["Mg", "8n", 0.3006, 0.3139, 0], ["Pt", "4g", 0, 0.1844, 0], ["Pt", "4i", 0, 0, 0.3614], ["Sn", "2b", 0, 0.5, 0.5], ["Sn", "2d", 0.5, 0, 0.5]], "relaxed_in": "r²SCAN", "starting_structure": "a calculated one from the Alexandria database"}, "ground_state": {"method": "r²SCAN", "program": "our DFT code", "energy_above_hull_meV_per_atom": 75, "magnetic_order": "none"}, "notes_on_the_results": {"notes": ["Within 1.5 eV of the Fermi level the density of states, per eV and atom and averaged over about 0.1 eV, is highest (0.50) at −0.55 eV. Within 1.5 eV of the Fermi level it is lowest (0.27) at +0.35 eV.", "The rest of the states lies in shells that aren't named, such as most elements' outer s, or in no orbital, as between the atoms. At the Fermi level it is so large that the named shells are a poor description. Most metals' empty p shells aren't projected on, so their neighbours' counts and shares take in part of that weight."]}, "run_times": {"this_property": ["Our DFT code, r²SCAN single point with density of states (18 atoms, 6×6×6 k-mesh, 11×11×11 k-mesh for the density of states): 35 s on 16 vCPUs (AMD EPYC)."]}}